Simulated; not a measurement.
{"formula": "Zn2BeO3", "space_group": "Imm2", "property": "point defect", "of": {"defect": "Tb on Zn's site"}, "method": {"name": "HSE06 supercell at one k-point, with the atoms held where r²SCAN left them after a search in PBEsol, and corrected for its size, with the 4f electrons of Tb held in the core, as many as Tb³⁺ has", "program": "VASP 6.6.1, with our DFT code for the band gap and the permittivities, and pydefect 0.10.1 for the correction", "known_error": "This sort of defect wasn't checked systematically, but donors' levels deeper than 0.1 eV were 0.3 eV from measured ones on average, and anion vacancies' 0.5 eV; any level at which the 4f shell of Tb gains or loses an electron is missing, and so is any charge that needs one."}, "notes": ["Charges from +1 to −1 were calculated, in a supercell of 96 atoms whose images lie 10.6 Å apart. There, at one mean-value k-point, away from Γ, VASP relaxed ten defect structures with PBEsol, and then, with r²SCAN, the best at each charge that the defect held. A relaxation stops, often at its first step in the second functional, once it is predicted to gain under 4 meV more in the first or 8 meV in the second, and that gain is counted. One that runs out of steps may have up to 50 meV left. The size correction (after Kumagai and Oba) uses a static permittivity of 8.0 to 10.5 by axis.", "Only the nearest neighbours are listed, so longer bonds may be left out.", "The remaining notes are on the crystal's structure and ground state.", "The gap of an oxide of Zn, Cd, In or tetravalent Sn in r²SCAN is often half the real one."], "caution": "Some of these results are doubtful; see the notes after them.", "structure": {"cell": {"a": 2.985, "b": 9.104, "c": 4.371}, "sites": [["Zn", "4d", 0, 0.3382, 0], ["Be", "2a", 0, 0, 0.0028], ["O", "2b", 0, 0.5, 0.298], ["O", "4d", 0, 0.1483, 0.2114]], "relaxed_in": "r²SCAN", "starting_structure": "a calculated one from the Alexandria database"}, "values": {"host_band_gap_eV": 3.57, "stable_charges": [1, 0], "transition_levels": [{"charges": "+1/0", "above_valence_band_eV": 3.52, "below_conduction_band_eV": 0.06, "kind": "shallow donor"}]}, "ground_state": {"method": "r²SCAN", "program": "our DFT code", "energy_above_hull_meV_per_atom": 64, "magnetic_order": "none"}, "notes_on_the_results": {"notes": ["VASP then ran HSE06 on two of the defect's structures and on the perfect cell, with the atoms held. Those are the states that were stable in r²SCAN or might become so, and the hybrid hasn't tested any other charge. The valence-band top is the perfect cell's highest level, moved by r²SCAN's step from its k-point to the true top, and the gap of 3.6 eV is HSE06's by our DFT code.", "As the Fermi level rises through the gap, the defect's charge goes from +1 to 0. (+1/0) is shallow: no deeper state of its electron was found, and a hydrogen-like model with a calculated band mass of 0.32 free-electron masses binds it by roughly 0.055 eV. No negative state was found to be stable in the gap.", "Counting from the valence-band top, the study from r²SCAN's energies, in the same gap, has (+1/0) shallow, about 0.055 eV from the conduction-band bottom by a hydrogen-like model.", "At a charge of +1, it has 4 O at 2.14 Å, where Zn had 4 O at 1.96 Å.", "In HSE06 some of the charge is in a band at a charge of 0, so that state is left out.", "The 4f electrons of Tb are held in the core, so any band edge, level or trapping that they would bring is left out. At a charge of −1 the extra electrons spread widely from each of the search's usual starting structures that settled in PBEsol, whose conduction band lies too low. So four distorted starting structures were relaxed again at a k-point where that band lies 1.07 eV higher. None gave a settled structure with those electrons localised in the gap. A DX centre isn't ruled out.", "These further numbers aren't settled. A state at a charge of 0 isn't counted, since some of the charge is in a band. If it is counted, then by HSE06's own states, at +1 and 0, (+1/0) lies 0.28 eV inside the conduction band. The energy of so spread an electron depends on the cell. At its one k-point, the perfect crystal's lowest empty level lies 0.66 eV above the conduction-band bottom, and the electron gains up to 0.14 eV by exchange with itself.", "A shallow level's depth isn't the hybrid's own, since the model takes its mass and permittivity from the study in r²SCAN. HSE06 often makes so wide a gap too narrow, by a few tenths of an eV or, in the widest, by over 2 eV, so levels may lie further from one edge or both than is given, and one just inside the true gap may be missed."]}, "run_times": {"this_property": ["Our DFT code, r²SCAN single point (6 atoms, 144 k-points): 5 s on 4 vCPUs (Intel Xeon 6975P-C).", "Our DFT code, HSE06 single point (6 atoms, 144 k-points): 10 s on 16 vCPUs (AMD EPYC).", "Our DFT code, r²SCAN single point with band energies (6 atoms, 384 k-points, bands at 4 k-points): 4 s on 4 vCPUs (AMD EPYC).", "Our DFT code, r²SCAN DFPT Γ-point phonons, permittivity and Born charges with their ground state (6 atoms, 243 k-points, further k-points of its own for the field's response): 36 s on 4 vCPUs (Intel Xeon 6975P-C).", "pydefect, finite-size charge corrections, 10 runs: 2 to 3 s each on 4 vCPUs (AMD EPYC), summing to 27 s.", "Its runs, timed or not, include those on the perfect crystal, and the semilocal search for the defect's structures."]}}